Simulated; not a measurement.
{"formula": "BaSr3Pt2", "space_group": "C2/m", "property": "relaxed structure and formation energy", "method": {"name": "r²SCAN+rVV10", "program": "our DFT code", "known_error": "On layered crystals in our tests, it missed measured formation enthalpies by 0.08 eV per atom and volumes by 1.9% on average. Its competing phases and elements may have used any of our builds. Put on one zero, their energies agreed within 0.13 meV per atom in nine of ten, but about one magnetic run in fifty ended in another state."}, "notes": ["A learned potential took the relaxation's first steps, and DFT finished it. No distortion of lower symmetry was looked for, except any that an order of spins or orbitals brings, so the crystal may be unstable against one.", "The values with spin–orbit coupling rest on a further run, with no atom moved. All the others leave it out. In our tests on six compounds, our DFT code and VASP differed by 0.01 eV per atom on average in the coupling's effect on the formation energy.", "The hull is built from a list of measured and predicted phases of these elements, in the same method. Most of those were relaxed by a learned potential and then loosely by DFT, which in a few left the potential's cell as it was.", "In our tests the cohesive energies of 22 transition metals missed by 0.4 eV per atom on average, and a compound carries its elements' errors in proportion.", "The states at the Fermi level are averaged over about 0.1 eV.", "A label such as Sr1 counts that element's sites, in the structure's order.", "The formation energy is relative to bcc Ba, fcc Sr (ferromagnetic in r²SCAN+rVV10, unlike the real metal; the moments lower that metal by about 8 meV per Sr atom) and fcc Pt.", "Our list of phases has no other structure of this formula, so none was compared."], "caution": "Some of these results are doubtful; see the notes after them.", "values": {"formation_energy_eV_per_atom": -0.629, "energy_above_hull_meV_per_atom": 44, "cohesive_energy_eV_per_atom": 4.01, "band_gap_eV": 0.0, "states_at_fermi_level_per_eV_per_atom": 0.4, "unenhanced_sommerfeld_coefficient_mJ_per_K2_per_mol_of_atoms": 0.95, "density_g_per_cm3": 5.55, "volume_Å3_per_atom": 39.39, "magnetic_order": "none", "formation_energy_with_spin_orbit_eV_per_atom": -0.576, "band_gap_with_spin_orbit_eV": 0.0, "states_at_fermi_level_with_spin_orbit_per_eV_per_atom": 0.41, "dimensions_of_bonding": 2, "is_polar": false, "nearest_neighbours_Å": {"Sr–Pt": 2.97, "Ba–Pt": 3.05}, "neighbours": {"Ba": "3 Pt (1 at 3.05 and 2 at 3.06 Å)", "Sr1": "3 Pt (2 at 2.99 and 1 at 3.04 Å)", "Sr2": "3 Pt (1 at 2.97 and 2 at 3.02 Å)", "Sr3": "3 Pt (2 at 3.02 and 1 at 3.03 Å)", "Pt1": "5 Sr (1 at 2.97 and 4 at 3.02 Å) and 1 Ba at 3.05 Å", "Pt2": "4 Sr (2 at 2.99, 1 at 3.03 and 1 at 3.04 Å) and 2 Ba at 3.06 Å"}, "lowest_mixture_of_other_formulas": [{"formula": "Sr7Pt3", "space_group": "Pnma", "share_of_atoms": 0.5, "formation_energy_eV_per_atom": -0.628, "structure_is_from": "the Materials Project"}, {"formula": "Sr3Pt2", "space_group": "R-3", "share_of_atoms": 0.25, "formation_energy_eV_per_atom": -0.769, "structure_is_from": "the Materials Project"}, {"formula": "Ba2Pt", "space_group": "R-3m", "share_of_atoms": 0.25, "formation_energy_eV_per_atom": -0.668, "structure_is_from": "Alexandria"}], "energy_above_that_mixture_meV_per_atom": 44}, "structure": {"cell": {"a": 18.937, "b": 4.425, "c": 14.166, "beta": 127.21}, "sites": [["Ba", "4i", 0.0633, 0, 0.195], ["Sr", "4i", 0.1887, 0, 0.5554], ["Sr", "4i", 0.307, 0, 0.9452], ["Sr", "4i", 0.4385, 0, 0.3048], ["Pt", "4i", 0.1237, 0, 0.8745], ["Pt", "4i", 0.3739, 0, 0.6206]], "relaxed_in": "r²SCAN+rVV10", "before_relaxation": {"source": "a calculated one from the Alexandria database", "space_group": "C2/m", "cell": {"a": 18.964, "b": 4.511, "c": 14.052, "beta": 126.13}, "sites": [["Ba", "4i", 0.064, 0, 0.1949], ["Sr", "4i", 0.1896, 0, 0.557], ["Sr", "4i", 0.3086, 0, 0.9469], ["Sr", "4i", 0.4383, 0, 0.3051], ["Pt", "4i", 0.1248, 0, 0.8737], ["Pt", "4i", 0.3736, 0, 0.6177]]}}, "notes_on_the_results": {"notes": ["The strongest bonds, judged by their lengths, form layers, and the shortest contact between those is Ba–Ba at 4.50 Å.", "The relaxed crystal is itself among the listed phases, one from Alexandria.", "No lower state came from starting with parallel spins.", "The Ba–Ba contact of 4.50 Å isn't counted as a bond, but is at most 5% longer than the bonds in Ba metal, so the crystal's bonding may well be three-dimensional after all."]}, "run_times": {"relaxation_and_ground_state": ["The learned potential PET-MAD, first guess at the structure, which DFT may not use (12 atoms): 13 s on 4 vCPUs (AMD EPYC).", "Our DFT code, r²SCAN+rVV10 single point (12 atoms, 20 k-points, spin-polarised): 57 s on 4 vCPUs (AMD EPYC).", "Our DFT code, r²SCAN+rVV10 single point, 3 runs (12 atoms, 81 k-points, light settings): from 8 s to 21 s (spin-polarised) on 16 vCPUs (AMD EPYC), summing to 42 s.", "Our DFT code, r²SCAN+rVV10 relaxation, 2 runs (12 atoms): 19 s (216 k-points, 2 steps) and 26 s (80 k-points, 5 steps) on 16 vCPUs (AMD EPYC).", "Our DFT code, r²SCAN+rVV10 single point with band energies (12 atoms, 108 k-points, bands at 156 k-points): 18 s on 16 vCPUs (AMD EPYC).", "Our DFT code, r²SCAN+rVV10 single point with density of states (12 atoms, 48 k-points, 384-point k-mesh for the density of states): 19 s on 16 vCPUs (AMD EPYC).", "Our DFT code, r²SCAN+rVV10+SOC single point with density of states (12 atoms, 48 k-points, 384-point k-mesh for the density of states): 67 s on 16 vCPUs (AMD EPYC).", "Together these used 56 vCPU-minutes."]}}